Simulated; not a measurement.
{"formula": "Sc3WO7", "space_group": "C222_1", "property": "surface energy and band edges", "of": {"face": "(0 0 1)", "terminations": ["half a plane of Sc2O3, with 2 O at 1.51 Å beneath it as cut", "half a plane of Sc2O3, with 2 O at 1.51 Å beneath it as cut"]}, "method": {"name": "r²SCAN+U (U = 3 eV on W) on a slab, with HSE06 for the band edges that are marked so", "program": "dft", "known_error": "Magnets with a gap are untested, and on ten faces of other crystals ionisation energies were on average 0.8 eV too low in r²SCAN and 0.4 eV off in HSE06, and up to 1.7 and 1.1 too low. No slab in those tests had a U."}, "notes": ["The slab was started in the crystal's magnetic order, and no other was tried at the face.", "The band edges are the crystal's own, and leave out the face's states in the gap, which either side may hold.", "The moments are sizes, for each element's outermost atoms, however deep those lie. Each is within a sphere whose radius is about 0.4 of its atom's shortest bond, so a change in that bond at the face changes the value by that alone.", "The cut leaves half of one plane on each side, and a face that ends in a whole plane can have very different values.", "The cut breaks 16.7 Sc–O (2.09 to 2.31 Å) and 2.8 W–O (1.97 Å) bonds per nm², for the two new faces together.", "The slab's two sides end in the same planes, but their atoms may lie differently, so its energy and stress are their means, and any pair of numbers has one for each.", "The slab is bare and stoichiometric. A learned potential (PET-OMat) chose its cut and starting positions, from which r²SCAN+U relaxed it, with its middle held. A reconstruction may have been missed.", "The values leave out spin–orbit coupling.", "The remaining notes are on the crystal's structure and ground state.", "The gap in r²SCAN+U may be too narrow, but a U on Mo or W can also open a gap in a crystal that is really a metal.", "The magnetic orders were compared without spin–orbit coupling, which is strong on W, and can change which is lowest.", "r²SCAN+U can choose the wrong magnetic order, or give one to a crystal that really has none.", "A U can give moments to a compound with one d electron that really has none, as it does the metal SrVO₃, and VO₂, whose ions really pair."], "caution": "Some of these results are doubtful; see the notes after them.", "values": {"mean_surface_energy_J_per_m2": 1.0, "ionisation_energy_eV": [4.73, 4.89], "electron_affinity_eV": [2.98, 3.15], "ionisation_energy_hse06_eV": [4.47, 4.7], "electron_affinity_hse06_eV": [2.97, 3.2], "filled_surface_states_above_valence_top_eV": 0.25, "mean_tensile_surface_stress_averaged_over_directions_N_per_m": 1.0, "outer_atoms_move_out_from_slab_middle_A": [{"Sc": -0.42, "O": {"least": -0.36, "greatest": 0.09}}, {"Sc": -0.44, "O": {"least": -0.39, "greatest": 0.08}}], "moment_within_spheres_of_topmost_atoms_μB": [{"W": {"least": 0, "greatest": 0.61}}, {"W": 0.01}], "their_moment_within_spheres_in_the_crystal_μB": [{"W": 0.4}, {"W": 0.4}]}, "structure": {"cell": {"a": 7.186, "b": 9.994, "c": 7.003}, "sites": [["Sc", "4a", 0.0388, 0, 0], ["Sc", "8c", 0.2306, 0.2637, 0.7556], ["W", "4a", 0.5041, 0, 0], ["O", "4b", 0, 0.1309, 0.25], ["O", "4b", 0, 0.5895, 0.25], ["O", "4b", 0, 0.8606, 0.25], ["O", "8c", 0.1915, 0.3689, 0.0398], ["O", "8c", 0.2111, 0.3769, 0.4696]], "relaxed_in": "r²SCAN+U (U = 3 eV on W)", "starting_structure": "a calculated one from the Alexandria database", "slab": {"atoms": 132, "thickness_A": 21.0, "surface_cell": {"a": 7.19, "b": 9.99, "gamma": 90.0}}}, "ground_state": {"method": "r²SCAN+U", "program": "dft", "energy_above_hull_meV_per_atom": 76, "magnetic_order": "antiferromagnetic", "kind_of_order_is_decided_in_this_method": false}, "notes_on_the_results": {"notes": ["Relaxed in a learned potential, the crystal itself gains a little by distorting, which may have lowered this surface energy by up to 0.08 J/m².", "In HSE06 the crystal and the slab may have their open shells in different states, so its band edges are less sure.", "In the slab's middle, the orbitals that have a U started from the crystal's own filling. Near its faces they went on from a thinner slab's, which had started from that too. The free atoms were slightly shaken. Some or all of the outer W ions ended in another filling than the crystal's. The outer ions' other fillings weren't searched, and one may lie lower.", "Another cut of this face gives 1.15 J/m², as the mean of its two sides.", "The remaining notes are on the crystal's structure and ground state.", "The lowest calculated mixture of competing phases rests on the fitted energy of W, with which that metal's compounds are usually off by 0.1 eV for each of its atoms, and seldom by over 0.3. Alloys and other metal-rich compounds of W are left out in r²SCAN+U, and one of them might lower the mixture.", "In its magnetic order, a distortion shifts atoms by up to 0.01 Å, which is averaged out in the structure that is given.", "A U works against bonds between atoms of Mo or W, and favours moments in their place: in our tests with r²SCAN, it removed the pairs of MoO₂'s measured structure, and took the real La₂Mo₂O₇ from 9 to 67 meV per atom above the hull. Here such atoms have moments and lie near enough to bond, so those moments, the structure and any gap may be false, and the crystal may seem more stable than it is."]}, "run_times": {"this_property": ["The learned potential PET-OMat, first guess at the structure, which DFT may not use (44 atoms): 17 s on 4 vCPUs (AMD EPYC).", "The learned potential PET-OMat, screening and relaxations of candidate slabs, 4 runs: from 3.8 min (at most 96 atoms, 1 face) to 21 min (at most 200 atoms, 8 faces) on 16 vCPUs, summing to 36 min.", "r²SCAN+U single point, 26 runs (spin-polarised): from 43 s (44 atoms, 27 k-points) to 59 min (264 atoms, 3 k-points, cell with vacuum) on 16 vCPUs (Intel Xeon), summing to 3.2 h.", "r²SCAN+U relaxation in a fixed cell, 13 runs (spin-polarised): from 1.7 min (44 atoms, 27 k-points, 6 steps) to 19 min (132 atoms, 6 k-points, cell with vacuum, 18 steps) on 16 vCPUs, summing to 1.8 h.", "r²SCAN+U relaxation in a fixed cell, 2 runs (264 atoms, 3 k-points, spin-polarised, cell with vacuum): 15 min (8 steps) and 27 min (9 steps) on 32 vCPUs (Intel Xeon).", "r²SCAN+U single point with band energies, 7 runs (spin-polarised): from 15 s (44 atoms, 16 k-points, bands at 1 k-point) to 32 min (264 atoms, 3 k-points, bands at 11 k-points, cell with vacuum) on 16 vCPUs (Intel Xeon), summing to 2.0 h.", "HSE06 single point (44 atoms, 16 k-points, spin-polarised): 3.0 min on 16 vCPUs (Intel Xeon).", "HSE06 single point (44 atoms, 16 k-points, spin-polarised): 1.8 min on 32 vCPUs (Intel Xeon).", "PBEsol+U single point (44 atoms, 6 k-points, spin-polarised): 41 s on 4 vCPUs (Intel Xeon Platinum 8488C).", "PBEsol+U single point (44 atoms, 6 k-points, spin-polarised): 3 s on one H100 GPU.", "PBEsol+U search for the lowest filling of the orbitals (44 atoms, 6 k-points, spin-polarised, light settings): 79 s on 16 vCPUs (Intel Xeon).", "HSE06 single point, out of memory (176 atoms, 2 k-points, spin-polarised, cell with vacuum): 35 s on 16 vCPUs (Intel Xeon).", "HSE06 single point, 5 runs (spin-polarised, cell with vacuum): from 91 min (88 atoms, 4 k-points) to 11 h (176 atoms, 2 k-points) on 32 vCPUs (Intel Xeon), summing to 19 h.", "Together these used 749 vCPU-hours and 3 s of an H100.", "These runs were for 6 cuts of its faces together."]}}